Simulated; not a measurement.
{"material": "amorphous SiO₂/largely crystalline HfO₂ with an oxide layer of 50% Be and 50% In", "family": "dipole layers between amorphous silica and largely crystalline hafnia", "design": {"dopant": "Be", "codopant": "In", "share": 50}, "added_cations_1e14_per_cm2": {"Be": 3.63, "In": 3.63}, "method": "Learned potentials made this structure. NEP89 quenched the two films, and PET-MAD relaxed them, and then, with every mass set to 25 u, melted the middle of the stack at 5000 K, held it at 3200 K for 4.5 ps, cooled it to 1400 K in 9 ps and then to 100 K, and relaxed it. r²SCAN at 500 eV (PAW, Γ point, dipole correction) then relaxed it for up to 12 steps, towards 0.12 eV/Å. Atoms tagged 0 stayed where the potentials put them, and those tagged 2 moved as one body. The undoped stacks' and crystalline oxides' values were calculated beforehand in the DFT code, with the same PAW files. A threshold shift is the vacuum step of a blank, which is the same stack with a layer of HfO₂, less this stack's.", "check_against_measurements": "This method missed its check: for six elements, differences between mean shifts were 0.32 V off, where 0.25 was allowed and predicting no change gives 0.44. That supports a large change's direction, and not its size. The other quantities are unchecked. No measured shift was compared for Be. No measured shift was compared for In.", "limits": "There is no silicon channel, gate metal or fixed charge, and the layer was put at the interface by hand. The potentials have no explicit long-range electrostatics. PET-MAD's energies favour large dipoles more than r²SCAN's do, so it probably exaggerates differences between layers. The slab's free faces can set its gap. The melt's height is fixed by an assumed volume for each oxide, which the added thickness mostly repeats.", "note": "This is one small glass. Its step scatters from glass to glass by 0.6 to 1.2 V, depending on the layer, so only the mean of many is a prediction. A state's shares are as the DFT code divides it among the atoms, and another division would give other shares.", "zero_of_the_shifts": "The blank only adds HfO₂ to HfO₂, which should shift nothing, yet its vacuum step lies 0.26 ± 0.05 V from that of the stack with no layer, for an unknown cause. So the zero of these shifts is unsure by about that much, and those from the blank were mostly more negative than the measured ones. This layer's mean shift is negative from the blank and positive from the stack with no layer, so the calculation doesn't show which way it moves a threshold.", "threshold_shift_of_all_cells_V": {"mean": -0.078, "standard_error": 0.077, "cells": 125, "mean_from_the_stack_with_no_layer": 0.182}, "left_out_of_the_mean_because": "the gap was under 0.2 eV", "r2SCAN": {"vacuum_step_hafnia_less_silica_eV": -2.881, "slab_gap_eV": 0.032, "highest_filled_state_shares": {"Si": 0.04, "O": 0.94, "Hf": 0.0, "In": 0.02, "Be": 0.0}, "lowest_empty_state_shares": {"Si": 0.03, "O": 0.48, "Hf": 0.01, "In": 0.46, "Be": 0.01}, "threshold_shift_V": 1.463, "largest_force_left_eV_per_angstrom": 0.048, "dopants": {"Be": {"effective_coordination_number": 3.17, "oxygen_bond_angstrom": 1.556, "share_of_its_oxygens_on_Si": 0.25, "share_of_its_oxygens_on_Hf": 0.58}, "In": {"effective_coordination_number": 4.89, "oxygen_bond_angstrom": 2.146, "share_of_its_oxygens_on_Si": 0.33, "share_of_its_oxygens_on_Hf": 0.72}}, "Si_O_Si_bridges": 44, "oxygens_on_one_Si": 9, "O_O_bonds": 0}, "structure_from_the_learned_potentials": {"cell_angstrom": [10.5, 10.5, 28.0], "elements": "Si O O Si Si Si Si O O Si Si O Si O O O O O O Si O O Si O O O O Si O Si O Si O O O O O O Si O O O Si O Si O Si Si O Si O Si Si O O Si O O O O O O O Si O Si O O O O O O O O O Hf Hf Hf O O O Hf O Hf O Hf O Hf Hf Hf O O O Hf O O Hf Hf O O Hf Hf O O O Hf O O Hf O O Hf O O O O O Hf Hf O O Hf O O Hf O O Hf Hf O O O O O O O O O O O Hf O O O O O O In O O In Be In In O O Be Be O Be O O", "tags": "000110000011010101110110011001011111011101001111100011011110010010101010121212222212222122112112112121211122111211212122112212222111211211211122111111111111111111", "positions_angstrom": [[0.76, 0.581, 5.771], [4.452, 4.374, 7.937], [8.65, 3.185, 6.66], [1.58, 2.821, 13.684], [7.785, 8.214, 14.587], [4.683, 7.5, 6.471], [5.706, 1.906, 5.864], [0.191, 9.733, 6.478], [2.17, 0.05, 5.119], [8.631, 1.666, 6.071], [6.256, 6.378, 10.407], [4.93, 7.308, 10.267], [9.533, 9.768, 7.621], [7.936, 6.664, 14.162], [4.379, 6.017, 5.858], [9.474, 5.76, 12.238], [1.183, 1.844, 6.697], [1.43, 0.867, 10.582], [5.766, 4.846, 10.742], [8.257, 0.046, 12.57], [5.341, 3.475, 5.599], [5.769, 0.1, 9.564], [6.035, 3.745, 11.955], [3.704, 10.429, 7.374], [3.813, 7.754, 7.827], [6.306, 2.324, 11.156], [1.403, 6.395, 11.885], [9.352, 4.511, 7.264], [2.787, 3.875, 5.96], [0.44, 5.426, 12.816], [4.206, 8.718, 5.48], [7.964, 5.878, 12.726], [10.215, 9.973, 9.079], [7.331, 4.388, 12.744], [3.913, 10.481, 14.282], [8.566, 9.2, 13.508], [7.197, 1.58, 5.321], [4.213, 0.746, 11.657], [3.281, 4.148, 9.149], [4.984, 3.446, 13.132], [8.646, 0.603, 7.314], [3.251, 3.328, 10.617], [1.56, 3.396, 6.908], [2.054, 3.38, 8.453], [3.588, 7.189, 9.333], [0.819, 1.819, 14.815], [1.741, 7.936, 11.474], [2.869, 1.698, 10.77], [2.511, 8.133, 10.075], [7.62, 7.162, 7.619], [9.89, 1.242, 5.078], [4.726, 0.668, 8.404], [5.778, 0.798, 11.038], [2.406, 1.808, 12.652], [8.622, 8.436, 7.616], [0.17, 10.325, 10.575], [7.143, 6.692, 9.108], [3.617, 1.339, 9.35], [2.634, 3.745, 14.448], [9.582, 4.357, 8.86], [0.354, 4.46, 6.629], [0.474, 8.928, 11.372], [4.675, 0.869, 5.144], [4.265, 4.461, 6.313], [9.347, 0.33, 11.427], [3.661, 10.243, 5.749], [3.0, 5.702, 9.494], [8.454, 5.859, 7.035], [0.652, 3.801, 12.768], [5.608, 1.663, 7.481], [8.384, 1.212, 13.688], [6.298, 7.531, 6.732], [2.488, 5.338, 19.078], [6.67, 1.7, 22.92], [7.191, 7.254, 18.263], [5.232, 1.699, 21.394], [6.352, 1.497, 17.371], [10.487, 5.194, 21.39], [6.344, 10.448, 21.107], [9.115, 5.193, 22.858], [3.818, 6.954, 20.914], [10.482, 1.698, 21.391], [3.5, 1.797, 15.959], [5.229, 8.7, 21.4], [3.816, 10.452, 20.911], [7.817, 10.447, 22.492], [9.076, 3.438, 20.906], [3.617, 7.078, 18.767], [7.82, 6.946, 22.492], [7.82, 3.443, 22.49], [2.666, 3.839, 17.103], [4.888, 7.206, 17.084], [3.859, 8.704, 22.872], [1.208, 5.264, 17.588], [8.158, 4.923, 18.083], [9.07, 6.948, 20.907], [3.682, 10.412, 18.742], [9.068, 0.2, 18.764], [1.418, 8.699, 22.919], [10.351, 5.203, 19.28], [2.567, 6.948, 22.496], [9.302, 3.407, 18.781], [6.353, 3.447, 21.099], [10.295, 1.698, 19.362], [0.022, 0.211, 17.274], [3.805, 3.458, 18.779], [1.104, 3.446, 21.099], [6.676, 5.195, 22.92], [1.696, 1.914, 16.879], [4.935, 8.738, 19.185], [8.203, 8.57, 16.1], [2.569, 3.446, 22.493], [5.317, 5.203, 15.644], [2.273, 7.004, 16.99], [1.096, 6.948, 21.106], [2.352, 8.733, 18.977], [1.094, 10.449, 21.105], [9.024, 6.794, 18.767], [2.565, 10.45, 22.496], [9.111, 8.698, 22.862], [10.358, 6.903, 17.317], [6.373, 8.714, 17.175], [3.86, 1.699, 22.868], [3.825, 3.445, 20.91], [4.523, 3.416, 15.105], [6.345, 6.949, 21.108], [1.423, 5.196, 22.919], [10.481, 8.699, 21.392], [5.236, 5.196, 21.395], [0.615, 5.906, 14.354], [7.078, 6.844, 11.742], [9.963, 8.77, 19.065], [9.066, 10.449, 20.905], [4.982, 5.284, 19.225], [2.552, 1.739, 18.716], [6.671, 8.698, 22.922], [2.527, 10.258, 16.921], [7.869, 2.041, 18.594], [1.418, 1.702, 22.92], [5.034, 1.548, 19.186], [0.965, 8.759, 17.439], [6.125, 2.101, 15.316], [3.864, 5.197, 22.864], [9.11, 1.693, 22.865], [5.018, 10.371, 16.961], [0.181, 3.424, 17.286], [7.215, 10.117, 18.294], [4.531, 8.668, 13.557], [6.196, 8.598, 14.762], [8.112, 0.98, 16.174], [6.248, 5.32, 17.543], [3.548, 0.854, 13.099], [9.836, 0.203, 15.211], [1.782, 7.517, 14.595], [0.609, 9.0, 15.378], [6.722, 10.374, 12.014], [3.761, 0.258, 15.875], [7.469, 1.554, 14.903], [5.36, 3.325, 17.43], [4.546, 6.51, 15.73], [2.619, 8.514, 12.729], [3.773, 7.077, 14.582]]}, "structure_after_r2SCAN": {"cell_angstrom": [10.5, 10.5, 28.0], "elements": "Si O O Si Si Si Si O O Si Si O Si O O O O O O Si O O Si O O O O Si O Si O Si O O O O O O Si O O O Si O Si O Si Si O Si O Si Si O O Si O O O O O O O Si O Si O O O O O O O O O Hf Hf Hf O O O Hf O Hf O Hf O Hf Hf Hf O O O Hf O O Hf Hf O O Hf Hf O O O Hf O O Hf O O Hf O O O O O Hf Hf O O Hf O O Hf O O Hf Hf O O O O O O O O O O O Hf O O O O O O In O O In Be In In O O Be Be O Be O O", "tags": "000110000011010101110110011001011111011101001111100011011110010010101010121212222212222122112112112121211122111211212122112212222111211211211122111111111111111111", "positions_angstrom": [[0.76, 0.581, 5.771], [4.452, 4.374, 7.937], [8.65, 3.185, 6.66], [1.846, 3.176, 13.56], [8.05, 8.518, 14.402], [4.683, 7.5, 6.471], [5.706, 1.906, 5.864], [0.191, 9.733, 6.478], [2.17, 0.05, 5.119], [8.631, 1.666, 6.071], [6.313, 6.514, 10.425], [4.932, 7.36, 10.291], [9.533, 9.768, 7.621], [8.094, 6.904, 14.186], [4.379, 6.017, 5.858], [9.671, 6.106, 12.362], [1.183, 1.844, 6.697], [1.468, 1.056, 10.565], [5.928, 4.959, 10.682], [8.37, 0.177, 12.397], [5.341, 3.475, 5.599], [5.808, 0.159, 9.551], [6.298, 3.886, 11.847], [3.704, 10.429, 7.374], [3.813, 7.754, 7.827], [6.533, 2.456, 11.054], [1.602, 6.771, 12.025], [9.352, 4.511, 7.264], [2.787, 3.875, 5.96], [0.646, 5.781, 12.931], [4.206, 8.718, 5.48], [8.121, 6.102, 12.735], [10.301, 10.014, 9.025], [7.578, 4.567, 12.661], [4.234, 10.785, 14.173], [8.694, 9.234, 13.089], [7.197, 1.58, 5.321], [4.35, 0.983, 11.6], [3.265, 4.217, 9.105], [5.218, 3.615, 12.991], [8.646, 0.603, 7.314], [3.35, 3.433, 10.556], [1.56, 3.396, 6.908], [2.054, 3.38, 8.453], [3.593, 7.244, 9.34], [1.119, 2.218, 14.725], [1.873, 8.275, 11.447], [2.937, 1.832, 10.733], [2.548, 8.278, 9.996], [7.62, 7.162, 7.619], [9.89, 1.242, 5.078], [4.726, 0.668, 8.404], [5.886, 0.978, 10.953], [2.553, 2.053, 12.564], [8.622, 8.436, 7.616], [0.225, 10.514, 10.48], [7.179, 6.814, 9.131], [3.626, 1.373, 9.319], [2.948, 4.11, 14.23], [9.582, 4.357, 8.86], [0.354, 4.46, 6.629], [0.548, 9.179, 11.363], [4.675, 0.869, 5.144], [4.265, 4.461, 6.313], [9.358, 0.563, 11.208], [3.661, 10.243, 5.749], [2.972, 5.77, 9.468], [8.454, 5.859, 7.035], [0.838, 4.169, 12.766], [5.608, 1.663, 7.481], [8.588, 1.26, 13.588], [6.298, 7.531, 6.732], [2.962, 5.869, 18.768], [7.186, 2.291, 22.655], [7.687, 7.8, 17.898], [5.748, 2.29, 21.129], [6.826, 2.057, 17.178], [11.003, 5.785, 21.125], [6.86, 11.039, 20.842], [9.631, 5.784, 22.593], [4.334, 7.545, 20.65], [10.998, 2.289, 21.126], [3.882, 2.248, 15.747], [5.745, 9.291, 21.135], [4.332, 11.043, 20.647], [8.333, 11.038, 22.227], [9.592, 4.03, 20.642], [4.077, 7.619, 18.508], [8.336, 7.537, 22.228], [8.336, 4.035, 22.225], [3.141, 4.374, 16.805], [5.307, 7.697, 16.831], [4.374, 9.295, 22.607], [1.656, 5.815, 17.244], [8.6, 5.472, 17.854], [9.586, 7.54, 20.643], [4.142, 10.982, 18.512], [9.523, 0.781, 18.536], [1.934, 9.29, 22.654], [10.834, 5.768, 19.007], [3.083, 7.54, 22.232], [9.764, 3.974, 18.523], [6.869, 4.038, 20.834], [10.801, 2.284, 19.093], [0.458, 0.717, 17.078], [4.242, 4.042, 18.516], [1.619, 4.037, 20.834], [7.192, 5.786, 22.655], [2.085, 2.421, 16.657], [5.447, 9.295, 18.906], [8.659, 9.226, 15.737], [3.085, 4.037, 22.228], [5.717, 5.68, 15.365], [2.719, 7.589, 16.78], [1.612, 7.539, 20.841], [2.843, 9.275, 18.796], [1.61, 11.04, 20.841], [9.488, 7.352, 18.512], [3.081, 11.041, 22.231], [9.626, 9.29, 22.598], [10.792, 7.462, 17.071], [6.753, 9.262, 16.924], [4.376, 2.29, 22.604], [4.341, 4.036, 20.646], [4.85, 3.867, 14.937], [6.861, 7.54, 20.844], [1.939, 5.787, 22.654], [10.997, 9.29, 21.127], [5.752, 5.787, 21.13], [0.954, 6.252, 14.471], [7.147, 6.994, 11.758], [10.442, 9.322, 18.851], [9.582, 11.04, 20.64], [5.484, 5.86, 18.975], [3.033, 2.312, 18.485], [7.186, 9.289, 22.657], [2.948, 10.776, 16.764], [8.322, 2.596, 18.473], [1.934, 2.293, 22.656], [5.523, 2.11, 18.966], [1.438, 9.299, 17.24], [6.508, 2.574, 15.145], [4.38, 5.788, 22.599], [9.626, 2.284, 22.6], [5.447, 10.941, 16.763], [0.638, 3.988, 17.029], [7.713, 10.67, 17.974], [4.907, 9.059, 13.202], [6.48, 8.899, 14.715], [8.626, 1.736, 16.033], [6.702, 5.866, 17.227], [3.74, 1.146, 13.045], [10.127, 0.549, 15.079], [2.15, 7.938, 14.399], [1.043, 9.48, 15.196], [6.779, 10.544, 11.973], [4.167, 0.712, 15.684], [7.854, 2.023, 14.734], [5.799, 3.878, 17.208], [5.028, 7.042, 15.411], [2.818, 8.978, 12.57], [4.131, 7.488, 14.303]]}, "run_times": ["melt and quench of 2 cells with the learned potential PET-MAD, 64 runs (162 atoms): 2,107 to 5,176 s each on 4 vCPUs (AMD EPYC, Intel Xeon).", "r²SCAN relaxation, 128 runs (162 atoms): 114 to 849 s each on 16 vCPUs (AMD EPYC, Intel Xeon).", "HSE06 single point, 4 runs (162 atoms): 663 to 802 s each on 16 vCPUs (Intel Xeon)."]}